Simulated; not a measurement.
{"material": "amorphous SiO₂/largely crystalline HfO₂ with an oxide layer of 75% W and 25% Nb", "family": "dipole layers between amorphous silica and largely crystalline hafnia", "design": {"dopant": "W", "codopant": "Nb", "share": 25}, "added_cations_1e14_per_cm2": {"Nb": 1.81, "W": 5.44}, "method": "Learned potentials made this structure. NEP89 quenched the two films, and PET-MAD relaxed them, and then, with every mass set to 25 u, melted the middle of the stack at 5000 K, held it at 3200 K for 4.5 ps, cooled it to 1400 K in 9 ps and then to 100 K, and relaxed it. r²SCAN at 500 eV (PAW, Γ point, dipole correction) then relaxed it for up to 12 steps, towards 0.12 eV/Å. Atoms tagged 0 stayed where the potentials put them, and those tagged 2 moved as one body. The undoped stacks' and crystalline oxides' values were calculated beforehand in the DFT code, with the same PAW files. A threshold shift is the vacuum step of a blank, which is the same stack with a layer of HfO₂, less this stack's.", "check_against_measurements": "This method missed its check: for six elements, differences between mean shifts were 0.32 V off, where 0.25 was allowed and predicting no change gives 0.44. That supports a large change's direction, and not its size. The other quantities are unchecked. No measured shift was compared for Nb. No measured shift was compared for W.", "limits": "There is no silicon channel, gate metal or fixed charge, and the layer was put at the interface by hand. The potentials have no explicit long-range electrostatics. PET-MAD's energies favour large dipoles more than r²SCAN's do, so it probably exaggerates differences between layers. The slab's free faces can set its gap. The melt's height is fixed by an assumed volume for each oxide, which the added thickness mostly repeats.", "note": "This is one small glass. Its step scatters from glass to glass by 0.6 to 1.2 V, depending on the layer, so only the mean of many is a prediction. A state's shares are as the DFT code divides it among the atoms, and another division would give other shares.", "zero_of_the_shifts": "The blank only adds HfO₂ to HfO₂, which should shift nothing, yet its vacuum step lies 0.26 ± 0.05 V from that of the stack with no layer, for an unknown cause. So the zero of these shifts is unsure by about that much, and those from the blank were mostly more negative than the measured ones. This layer's mean shift is negative from the blank and positive from the stack with no layer, so the calculation doesn't show which way it moves a threshold.", "threshold_shift_of_all_cells_V": {"mean": -0.154, "standard_error": 0.077, "cells": 127, "mean_from_the_stack_with_no_layer": 0.11}, "r2SCAN": {"vacuum_step_hafnia_less_silica_eV": -1.29, "slab_gap_eV": 2.451, "highest_filled_state_shares": {"O": 0.94, "Si": 0.0, "Hf": 0.06, "W": 0.0, "Nb": 0.0}, "lowest_empty_state_shares": {"O": 0.38, "Si": 0.05, "Hf": 0.0, "W": 0.57, "Nb": 0.0}, "threshold_shift_V": -0.39, "largest_force_left_eV_per_angstrom": 0.1, "dopants": {"Nb": {"effective_coordination_number": 4.56, "oxygen_bond_angstrom": 1.902, "share_of_its_oxygens_on_Si": 0.67, "share_of_its_oxygens_on_Hf": 0.11}, "W": {"effective_coordination_number": 4.25, "oxygen_bond_angstrom": 1.818, "share_of_its_oxygens_on_Si": 0.21, "share_of_its_oxygens_on_Hf": 0.54}}, "Si_O_Si_bridges": 41, "oxygens_on_one_Si": 14, "O_O_bonds": 0}, "structure_from_the_learned_potentials": {"cell_angstrom": [10.5, 10.5, 31.0], "elements": "O O Si O O Si O Si Si O O O Si O O O O O O O O O O Si O O O O O Si Si O Si Si O O O O Si O O O O Si Si O Si Si Si O O Si Si O Si O O O Si O O O Si O Si O O Si O O O Si O O Hf O O O Hf O Hf O O O O O O Hf O O Hf O O O O O Hf O Hf O Hf O Hf O Hf Hf O Hf Hf Hf O Hf O O Hf O O Hf O Hf O Hf O O O O O O O O Hf Hf O Hf O O O O Hf O Hf O O O W W W O O O O O O Nb O O O O O Nb O O W O O O O O O W O W O O O", "tags": "1011100100000111101111000110011001011110001000101000001011010010000110101212212112111221121111211222112222122221212121221122122111121112222112121111111111111111111111111111111", "positions_angstrom": [[8.633, 10.15, 10.711], [4.267, 9.809, 9.01], [3.16, 8.194, 11.763], [0.489, 3.064, 13.89], [0.024, 0.522, 14.026], [1.011, 0.326, 6.962], [6.202, 9.382, 7.089], [5.897, 7.84, 12.645], [4.406, 6.244, 7.431], [1.91, 1.123, 5.861], [3.037, 5.492, 7.822], [6.726, 3.792, 5.402], [10.164, 8.204, 6.85], [1.24, 6.518, 9.953], [9.521, 9.326, 16.55], [2.974, 9.051, 13.127], [10.037, 1.677, 11.695], [7.624, 4.59, 7.82], [2.407, 9.05, 10.602], [4.1, 0.245, 14.904], [9.797, 9.006, 19.572], [2.801, 1.208, 10.221], [8.337, 10.475, 8.08], [10.288, 6.881, 9.391], [7.386, 8.302, 9.128], [1.776, 4.052, 9.539], [5.504, 8.876, 13.834], [5.408, 3.419, 7.683], [9.9, 5.67, 8.385], [4.006, 9.216, 14.392], [2.854, 6.535, 15.591], [10.489, 1.35, 7.668], [3.357, 1.663, 6.388], [3.162, 2.096, 11.536], [8.288, 2.269, 6.748], [2.097, 1.509, 12.625], [0.849, 3.895, 16.637], [1.544, 6.036, 14.717], [8.147, 8.567, 10.576], [9.252, 4.658, 5.898], [2.946, 2.609, 7.669], [0.332, 9.541, 6.236], [4.838, 2.974, 14.758], [2.288, 4.052, 7.997], [7.985, 3.82, 6.429], [8.599, 2.178, 9.384], [8.685, 1.297, 10.842], [4.647, 9.438, 7.468], [2.799, 10.234, 9.539], [0.233, 6.815, 6.215], [1.908, 10.267, 8.187], [6.268, 4.406, 8.673], [8.918, 1.454, 7.986], [4.84, 5.424, 6.065], [4.287, 1.694, 15.65], [10.433, 8.205, 8.464], [5.092, 6.337, 17.653], [6.254, 3.766, 10.157], [7.622, 9.087, 7.743], [9.313, 7.402, 10.584], [4.16, 0.255, 6.615], [5.475, 5.844, 8.64], [0.521, 1.691, 13.004], [4.175, 7.852, 7.221], [10.364, 5.351, 6.853], [8.543, 8.26, 6.69], [1.026, 4.237, 6.996], [6.143, 2.878, 11.536], [4.777, 1.985, 11.679], [4.233, 2.712, 5.471], [7.368, 1.823, 11.609], [5.255, 3.833, 6.087], [3.82, 1.54, 19.037], [6.677, 0.768, 25.538], [7.917, 2.556, 21.579], [6.68, 4.267, 25.548], [1.426, 0.766, 25.539], [6.957, 9.979, 16.837], [2.721, 9.508, 25.17], [1.538, 0.39, 19.581], [9.41, 6.011, 21.253], [9.447, 2.516, 23.779], [2.434, 8.785, 20.974], [8.205, 0.792, 18.562], [8.38, 7.493, 14.77], [9.118, 7.768, 25.591], [6.725, 6.014, 23.587], [6.243, 6.009, 21.471], [5.305, 4.304, 21.995], [6.722, 9.518, 23.581], [2.358, 5.986, 21.561], [3.958, 9.018, 18.76], [7.918, 0.209, 21.637], [5.555, 7.873, 22.036], [6.726, 2.524, 23.585], [2.962, 3.733, 11.683], [2.015, 1.83, 18.137], [1.474, 6.012, 23.587], [2.724, 2.512, 25.172], [6.678, 7.769, 25.54], [0.582, 9.483, 21.005], [0.338, 4.566, 21.927], [7.973, 9.514, 25.165], [4.194, 9.51, 23.779], [0.06, 0.766, 24.065], [7.974, 2.514, 25.169], [7.877, 7.232, 17.488], [7.974, 6.015, 25.172], [2.722, 6.01, 25.174], [0.059, 7.765, 24.066], [3.867, 7.762, 25.597], [4.376, 2.896, 20.644], [3.872, 4.26, 25.599], [1.838, 6.308, 19.65], [5.308, 7.762, 24.069], [0.227, 7.522, 21.891], [4.196, 6.012, 23.786], [8.333, 9.167, 18.27], [1.425, 7.762, 25.542], [0.063, 4.265, 24.069], [6.295, 2.331, 20.549], [3.635, 7.136, 18.796], [9.118, 0.762, 25.59], [9.445, 9.516, 23.773], [1.383, 3.399, 19.202], [3.866, 0.757, 25.592], [1.476, 2.522, 23.585], [3.52, 8.006, 15.399], [0.357, 0.735, 21.997], [6.809, 9.023, 19.659], [1.079, 2.605, 21.307], [5.313, 4.264, 24.073], [4.205, 6.366, 20.607], [3.5, 10.332, 20.219], [9.737, 5.618, 19.374], [4.198, 2.514, 23.785], [1.472, 9.513, 23.583], [9.122, 4.263, 25.592], [5.308, 0.762, 24.067], [3.075, 1.578, 21.427], [0.776, 5.233, 18.265], [1.429, 4.264, 25.547], [1.607, 9.793, 15.936], [9.446, 6.015, 23.783], [6.795, 9.329, 21.423], [8.391, 6.332, 15.996], [7.277, 1.226, 17.064], [7.903, 7.429, 21.448], [6.246, 3.89, 12.786], [0.424, 4.881, 11.976], [5.47, 1.587, 16.749], [4.634, 4.01, 18.82], [8.999, 4.79, 14.862], [0.332, 4.565, 15.022], [6.812, 5.479, 19.528], [10.128, 6.105, 16.641], [0.287, 1.298, 17.127], [7.086, 3.364, 17.657], [8.442, 1.482, 15.789], [5.56, 4.744, 14.359], [5.882, 6.364, 13.348], [2.758, 4.113, 21.365], [1.845, 5.161, 11.1], [9.633, 2.553, 20.716], [2.916, 2.069, 16.376], [4.744, 7.984, 11.492], [7.257, 8.228, 11.875], [2.672, 6.62, 11.967], [7.977, 4.623, 21.704], [6.044, 4.792, 18.098], [2.416, 6.377, 17.177], [0.094, 0.069, 15.859], [3.976, 5.453, 15.079], [6.681, 5.248, 15.915], [5.284, 10.369, 21.437]]}, "structure_after_r2SCAN": {"cell_angstrom": [10.5, 10.5, 31.0], "elements": "O O Si O O Si O Si Si O O O Si O O O O O O O O O O Si O O O O O Si Si O Si Si O O O O Si O O O O Si Si O Si Si Si O O Si Si O Si O O O Si O O O Si O Si O O Si O O O Si O O Hf O O O Hf O Hf O O O O O O Hf O O Hf O O O O O Hf O Hf O Hf O Hf O Hf Hf O Hf Hf Hf O Hf O O Hf O O Hf O Hf O Hf O O O O O O O O Hf Hf O Hf O O O O Hf O Hf O O O W W W O O O O O O Nb O O O O O Nb O O W O O O O O O W O W O O O", "tags": "1011100100000111101111000110011001011110001000101000001011010010000110101212212112111221121111211222112222122221212121221122122111121112222112121111111111111111111111111111111", "positions_angstrom": [[8.677, 10.124, 10.692], [4.267, 9.809, 9.01], [3.161, 8.184, 11.702], [0.494, 2.997, 13.819], [0.008, 0.432, 13.872], [1.011, 0.326, 6.962], [6.202, 9.382, 7.089], [5.878, 7.815, 12.576], [4.406, 6.244, 7.431], [1.91, 1.123, 5.861], [3.037, 5.492, 7.822], [6.726, 3.792, 5.402], [10.164, 8.204, 6.85], [1.232, 6.497, 9.951], [9.497, 9.236, 16.381], [2.96, 9.028, 13.062], [10.084, 1.673, 11.606], [7.624, 4.59, 7.82], [2.382, 9.033, 10.555], [4.081, 0.203, 14.808], [9.753, 8.932, 19.393], [2.816, 1.211, 10.192], [8.337, 10.475, 8.08], [10.288, 6.881, 9.391], [7.386, 8.302, 9.128], [1.778, 4.044, 9.536], [5.485, 8.82, 13.785], [5.408, 3.419, 7.683], [9.9, 5.67, 8.385], [3.988, 9.169, 14.328], [2.819, 6.476, 15.46], [10.489, 1.35, 7.668], [3.357, 1.663, 6.388], [3.188, 2.082, 11.515], [8.288, 2.269, 6.748], [2.129, 1.465, 12.588], [0.813, 3.827, 16.507], [1.516, 5.996, 14.571], [8.157, 8.558, 10.569], [9.252, 4.658, 5.898], [2.946, 2.609, 7.669], [0.332, 9.541, 6.236], [4.824, 2.927, 14.644], [2.288, 4.052, 7.997], [7.985, 3.82, 6.429], [8.599, 2.178, 9.384], [8.709, 1.27, 10.815], [4.647, 9.438, 7.468], [2.798, 10.234, 9.53], [0.233, 6.815, 6.215], [1.908, 10.267, 8.187], [6.268, 4.406, 8.673], [8.918, 1.454, 7.986], [4.84, 5.424, 6.065], [4.264, 1.656, 15.536], [10.433, 8.205, 8.464], [5.058, 6.28, 17.503], [6.264, 3.738, 10.138], [7.622, 9.087, 7.743], [9.309, 7.384, 10.58], [4.16, 0.255, 6.615], [5.475, 5.844, 8.64], [0.543, 1.64, 12.926], [4.175, 7.852, 7.221], [10.364, 5.351, 6.853], [8.543, 8.26, 6.69], [1.026, 4.237, 6.996], [6.177, 2.829, 11.502], [4.801, 1.958, 11.646], [4.233, 2.712, 5.471], [7.384, 1.76, 11.586], [5.255, 3.833, 6.087], [3.764, 1.493, 18.871], [6.636, 0.728, 25.357], [7.874, 2.515, 21.411], [6.639, 4.227, 25.367], [1.384, 0.726, 25.358], [6.925, 9.925, 16.668], [2.68, 9.468, 24.989], [1.494, 0.309, 19.382], [9.368, 5.967, 21.084], [9.406, 2.476, 23.598], [2.399, 8.729, 20.783], [8.199, 0.731, 18.387], [8.38, 7.452, 14.604], [9.077, 7.728, 25.41], [6.684, 5.974, 23.406], [6.193, 5.961, 21.292], [5.263, 4.269, 21.821], [6.68, 9.478, 23.4], [2.33, 5.936, 21.401], [3.938, 8.958, 18.565], [7.852, 0.189, 21.457], [5.509, 7.834, 21.857], [6.685, 2.484, 23.404], [2.988, 3.719, 11.665], [1.966, 1.784, 17.98], [1.432, 5.972, 23.406], [2.682, 2.472, 24.991], [6.636, 7.729, 25.359], [0.549, 9.438, 20.812], [0.302, 4.54, 21.75], [7.932, 9.474, 24.984], [4.152, 9.47, 23.598], [0.018, 0.726, 23.884], [7.933, 2.474, 24.988], [7.825, 7.169, 17.318], [7.933, 5.975, 24.991], [2.681, 5.97, 24.993], [0.018, 7.725, 23.885], [3.826, 7.722, 25.416], [4.328, 2.848, 20.478], [3.83, 4.22, 25.418], [1.8, 6.248, 19.496], [5.267, 7.722, 23.888], [0.184, 7.483, 21.713], [4.155, 5.972, 23.605], [8.294, 9.105, 18.093], [1.384, 7.722, 25.361], [0.021, 4.225, 23.888], [6.245, 2.295, 20.387], [3.592, 7.082, 18.631], [9.077, 0.722, 25.409], [9.404, 9.476, 23.592], [1.355, 3.345, 19.064], [3.825, 0.717, 25.411], [1.435, 2.482, 23.404], [3.488, 7.946, 15.306], [0.319, 0.684, 21.813], [6.786, 8.963, 19.479], [1.034, 2.562, 21.138], [5.272, 4.224, 23.892], [4.173, 6.312, 20.43], [3.473, 10.267, 20.023], [9.69, 5.557, 19.208], [4.157, 2.474, 23.604], [1.431, 9.473, 23.402], [9.08, 4.223, 25.412], [5.266, 0.722, 23.886], [3.032, 1.51, 21.25], [0.737, 5.173, 18.128], [1.388, 4.224, 25.366], [1.589, 9.704, 15.79], [9.405, 5.975, 23.602], [6.772, 9.272, 21.243], [8.376, 6.289, 15.829], [7.26, 1.172, 16.901], [7.856, 7.399, 21.283], [6.322, 3.841, 12.741], [0.433, 4.856, 11.975], [5.438, 1.53, 16.638], [4.593, 3.955, 18.655], [8.968, 4.744, 14.706], [0.306, 4.529, 14.903], [6.801, 5.419, 19.366], [10.111, 6.06, 16.483], [0.254, 1.22, 16.955], [7.061, 3.314, 17.493], [8.413, 1.408, 15.614], [5.534, 4.704, 14.25], [5.838, 6.316, 13.217], [2.725, 4.064, 21.208], [1.854, 5.147, 11.097], [9.596, 2.519, 20.561], [2.876, 2.027, 16.227], [4.742, 8.004, 11.412], [7.254, 8.224, 11.853], [2.7, 6.603, 11.926], [7.937, 4.586, 21.543], [6.013, 4.736, 17.944], [2.378, 6.302, 17.037], [0.076, -0.019, 15.703], [3.938, 5.394, 14.965], [6.658, 5.209, 15.772], [5.244, 10.294, 21.218]]}, "run_times": ["melt and quench of 2 cells with the learned potential PET-MAD, 64 runs (175 atoms): 2,221 to 6,387 s each on 4 vCPUs (AMD EPYC, Intel Xeon).", "r²SCAN relaxation, 128 runs (175 atoms): 112 to 1,471 s each on 16 vCPUs (AMD EPYC, Intel Xeon).", "HSE06 single point, 4 runs (175 atoms): 628 to 1,194 s each on 16 vCPUs (AMD EPYC, Intel Xeon)."]}